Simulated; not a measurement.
{"material": "amorphous SiO₂/largely crystalline HfO₂ with an oxide layer of 50% Dy and 50% Ra", "family": "dipole layers between amorphous silica and largely crystalline hafnia", "design": {"dopant": "Dy", "codopant": "Ra", "share": 50}, "added_cations_1e14_per_cm2": {"Dy": 3.63, "Ra": 3.63}, "method": "Learned potentials made this structure. NEP89 quenched the two films, and PET-MAD relaxed them, and then, with every mass set to 25 u, melted the middle of the stack at 5000 K, held it at 3200 K for 4.5 ps, cooled it to 1400 K in 9 ps and then to 100 K, and relaxed it. r²SCAN in our DFT code at 500 eV (PAW, Γ point, dipole correction) then relaxed it for up to 12 steps, towards 0.12 eV/Å. Atoms tagged 0 stayed where the potentials put them, and those tagged 2 moved as one body. The undoped stacks' and crystalline oxides' values were calculated beforehand in our DFT code, with the same PAW files. A threshold shift is the vacuum step of a blank, which is the same stack with a layer of HfO₂, less this stack's. The learned potential is poor for open 4f shells, so it melted Y in place of Dy, and only the DFT relaxation tells the two apart. There Dy is trivalent, with its 4f electrons held in the core, so their levels are left out of the gap.", "check_against_measurements": "This method missed its check: for six elements, differences between mean shifts were 0.32 V off, where 0.25 was allowed and predicting no change gives 0.44. That supports a large change's direction, and not its size. The other quantities are unchecked. Measured with Dy alone, in other stacks: about −0.25 V from a 1 nm cap, of which an unknown share reached the interface (Van Elshocht et al., Journal of Vacuum Science and Technology B 27, 209, 2009). No measured shift was compared for Ra.", "limits": "There is no silicon channel, gate metal or fixed charge, and the layer was put at the interface by hand. The potentials have no explicit long-range electrostatics. PET-MAD's energies favour large dipoles more than r²SCAN's do, so it probably exaggerates differences between layers. The slab's free faces can set its gap. The melt's height is fixed by an assumed volume for each oxide, which the added thickness mostly repeats.", "note": "This is one small glass. Its step scatters from glass to glass by 0.6 to 1.2 V, depending on the layer, so only the mean of many is a prediction. A state's shares are as our DFT code divides it among the atoms, and another division would give other shares.", "caution": "Some of these results are doubtful; see the notes after them.", "zero_of_the_shifts": "The blank only adds HfO₂ to HfO₂, which should shift nothing, yet its vacuum step lies 0.26 ± 0.05 V from that of the stack with no layer, for an unknown cause. So the zero of these shifts is unsure by about that much, and those from the blank were mostly more negative than the measured ones.", "threshold_shift_of_all_cells_V": {"mean": -0.805, "standard_error": 0.084, "cells": 126, "mean_from_the_stack_with_no_layer": -0.534}, "r2SCAN": {"vacuum_step_hafnia_less_silica_eV": -2.791, "slab_gap_eV": 3.163, "highest_filled_state_shares": {"O": 0.95, "Si": 0.03, "Hf": 0.0, "Ra": 0.0, "Dy": 0.02}, "lowest_empty_state_shares": {"O": 0.46, "Si": 0.0, "Hf": 0.53, "Ra": 0.0, "Dy": 0.0}, "threshold_shift_V": 1.173, "largest_force_left_eV_per_angstrom": 0.571, "dopants": {"Dy": {"effective_coordination_number": 4.85, "oxygen_bond_angstrom": 2.233, "share_of_its_oxygens_on_Si": 0.41, "share_of_its_oxygens_on_Hf": 0.59}, "Ra": {"effective_coordination_number": 5.94, "oxygen_bond_angstrom": 2.883, "share_of_its_oxygens_on_Si": 0.41, "share_of_its_oxygens_on_Hf": 0.78}}, "Si_O_Si_bridges": 41, "oxygens_on_one_Si": 14, "O_O_bonds": 0}, "structure_from_the_learned_potentials": {"cell_angstrom": [10.5, 10.5, 30.0], "elements": "O O O O O O Si Si O Si Si O Si Si O O O Si O O O O O Si O Si O O O O O O Si O O Si Si Si O Si O O O O Si O O O Si O O Si Si Si O Si O O O Si O Si O O O Si O O O Si O O O Hf O Hf O O Hf O O O O O Hf Hf O O O O O O Hf O Hf O O O O Hf O O O O O O Hf Hf Hf Hf O O Hf O O O Hf Hf O O O Hf O O O Hf Hf Hf O Hf O O O Hf Hf O O Hf O O O O O Hf Ra Dy Dy O Ra O O Ra O O O O Ra O Dy O Dy O", "tags": "010010110101110000001111100001100101110110010101000011100010001111111111211221122212122212112112111122211112121122222122212122222121121112112111111111111111111111", "positions_angstrom": [[6.141, 8.973, 7.443], [9.984, 5.68, 10.916], [9.391, 1.949, 9.203], [10.166, 5.298, 6.397], [1.144, 7.706, 9.88], [6.963, 2.756, 8.555], [8.337, 3.211, 9.328], [0.423, 0.339, 13.824], [1.742, 6.793, 5.625], [4.266, 8.731, 10.653], [8.683, 5.002, 7.003], [9.125, 0.471, 11.23], [6.719, 9.94, 12.385], [2.683, 10.035, 15.604], [5.403, 3.307, 6.598], [3.148, 7.397, 7.802], [1.824, 9.548, 8.126], [3.17, 6.574, 6.397], [3.683, 3.306, 8.575], [4.172, 9.455, 9.192], [5.406, 9.482, 11.54], [6.519, 9.617, 13.998], [7.918, 8.866, 11.986], [3.225, 3.713, 10.079], [4.469, 7.168, 10.34], [0.199, 6.823, 6.147], [8.494, 9.266, 6.719], [4.538, 7.1, 5.669], [6.724, 8.22, 5.148], [2.924, 2.49, 11.158], [0.696, 3.639, 12.039], [7.877, 6.436, 6.782], [0.592, 8.653, 8.713], [1.867, 4.591, 9.975], [10.077, 9.801, 9.196], [9.055, 0.418, 9.664], [1.546, 7.816, 11.427], [5.358, 8.936, 14.853], [7.638, 0.006, 8.957], [6.049, 6.24, 15.274], [5.22, 7.385, 14.436], [3.407, 5.007, 6.649], [8.854, 4.558, 8.576], [1.757, 6.288, 11.984], [5.357, 8.448, 6.086], [6.89, 1.052, 12.488], [4.016, 9.436, 6.428], [2.426, 2.825, 13.813], [8.147, 7.855, 5.937], [7.968, 3.675, 6.318], [6.979, 1.038, 6.61], [7.304, 10.127, 7.431], [1.817, 2.484, 12.366], [5.278, 5.801, 10.052], [2.594, 1.072, 16.089], [4.506, 4.257, 7.564], [0.11, 7.644, 7.549], [5.345, 5.358, 8.478], [6.494, 5.048, 14.3], [3.329, 9.028, 7.876], [9.567, 7.525, 5.169], [6.842, 2.643, 6.946], [8.108, 3.466, 10.913], [5.882, 9.006, 16.395], [2.878, 8.751, 11.547], [9.306, 8.56, 12.792], [4.424, 4.569, 10.78], [10.433, 1.639, 14.654], [6.7, 5.994, 10.671], [0.91, 5.094, 11.199], [0.281, 8.556, 12.12], [1.036, 1.025, 12.464], [10.36, 3.524, 24.85], [1.156, 3.057, 15.59], [0.197, 4.813, 15.535], [10.359, 10.214, 23.325], [5.109, 9.096, 23.038], [6.885, 0.196, 21.217], [6.474, 0.129, 17.413], [5.108, 6.374, 22.839], [5.11, 3.844, 23.029], [6.857, 3.525, 24.848], [3.9, 2.437, 21.006], [8.609, 9.099, 23.032], [4.985, 3.938, 20.423], [6.859, 4.963, 23.319], [10.361, 6.33, 24.79], [10.357, 1.081, 24.802], [6.301, 6.826, 20.359], [1.608, 9.094, 23.033], [8.099, 5.902, 18.475], [2.061, 7.601, 20.116], [1.608, 7.622, 24.422], [9.32, 7.604, 20.213], [4.452, 7.346, 20.828], [8.61, 3.849, 23.036], [9.534, 9.942, 13.745], [2.682, 1.192, 18.859], [8.892, 3.626, 19.783], [3.772, 2.17, 17.497], [5.117, 1.123, 22.841], [8.609, 6.376, 22.836], [3.356, 8.77, 24.852], [6.916, 4.391, 21.243], [9.126, 1.19, 19.81], [2.902, 3.608, 16.373], [8.694, 5.016, 15.224], [1.609, 2.375, 24.427], [9.255, 9.62, 19.641], [5.108, 7.623, 24.425], [6.29, 2.3, 19.855], [5.197, 5.969, 16.612], [10.361, 4.961, 23.319], [3.36, 6.328, 24.794], [1.613, 6.371, 22.836], [10.357, 8.771, 24.849], [3.359, 10.208, 23.324], [8.983, 2.618, 17.919], [6.858, 6.331, 24.793], [6.859, 8.772, 24.851], [8.61, 1.129, 22.841], [4.996, 0.744, 20.645], [1.611, 3.842, 23.032], [5.016, 0.115, 18.738], [3.36, 3.522, 24.849], [3.36, 4.96, 23.319], [8.608, 7.626, 24.421], [5.11, 2.377, 24.423], [3.362, 1.08, 24.794], [7.912, 2.233, 20.992], [1.605, 1.122, 22.844], [0.259, 9.484, 18.455], [3.714, 9.691, 21.064], [6.859, 10.214, 23.326], [8.392, 5.701, 20.335], [0.003, 9.614, 21.272], [7.539, 6.725, 15.876], [8.609, 2.376, 24.428], [7.666, 9.114, 18.39], [10.366, 5.458, 21.203], [6.863, 1.082, 24.801], [3.688, 5.42, 21.044], [5.422, 1.602, 16.488], [0.552, 7.5, 21.254], [9.596, 8.626, 16.229], [8.864, 2.131, 12.439], [8.202, 5.553, 11.981], [0.357, 2.73, 17.465], [5.208, 2.685, 13.944], [4.009, 9.807, 14.683], [8.282, 0.913, 17.198], [2.777, 6.025, 17.397], [2.591, 8.918, 16.757], [4.321, 7.726, 18.907], [8.157, 3.677, 16.498], [9.072, 7.165, 13.585], [1.236, 2.595, 20.396], [8.714, 4.036, 13.556], [2.584, 9.486, 18.911], [4.258, 3.841, 18.61], [6.435, 7.226, 18.097], [1.402, 9.819, 14.604]]}, "structure_after_r2SCAN": {"cell_angstrom": [10.5, 10.5, 30.0], "elements": "O O O O O O Si Si O Si Si O Si Si O O O Si O O O O O Si O Si O O O O O O Si O O Si Si Si O Si O O O O Si O O O Si O O Si Si Si O Si O O O Si O Si O O O Si O O O Si O O O Hf O Hf O O Hf O O O O O Hf Hf O O O O O O Hf O Hf O O O O Hf O O O O O O Hf Hf Hf Hf O O Hf O O O Hf Hf O O O Hf O O O Hf Hf Hf O Hf O O O Hf Hf O O Hf O O O O O Hf Ra Dy Dy O Ra O O Ra O O O O Ra O Dy O Dy O", "tags": "010010110101110000001111100001100101110110010101000011100010001111111111211221122212122212112112111122211112121122222122212122222121121112112111111111111111111111", "positions_angstrom": [[6.141, 8.973, 7.443], [10.045, 5.661, 10.844], [9.391, 1.949, 9.203], [10.166, 5.298, 6.397], [1.124, 7.723, 9.9], [6.963, 2.756, 8.555], [8.346, 3.194, 9.315], [0.424, 0.371, 13.99], [1.742, 6.793, 5.625], [4.242, 8.734, 10.666], [8.683, 5.002, 7.003], [9.081, 0.538, 11.262], [6.629, 9.893, 12.541], [2.572, 10.216, 15.98], [5.403, 3.307, 6.598], [3.148, 7.397, 7.802], [1.824, 9.548, 8.126], [3.17, 6.574, 6.397], [3.683, 3.306, 8.575], [4.172, 9.455, 9.192], [5.399, 9.457, 11.566], [6.339, 9.451, 14.101], [7.901, 8.878, 12.161], [3.243, 3.673, 10.112], [4.412, 7.167, 10.352], [0.199, 6.823, 6.147], [8.494, 9.266, 6.719], [4.538, 7.1, 5.669], [6.724, 8.22, 5.148], [2.923, 2.522, 11.286], [0.693, 3.674, 12.128], [7.877, 6.436, 6.782], [0.592, 8.653, 8.713], [1.878, 4.534, 9.995], [10.077, 9.801, 9.196], [9.052, 0.421, 9.686], [1.528, 7.795, 11.447], [5.354, 9.282, 15.352], [7.638, 0.006, 8.957], [6.1, 6.531, 15.892], [4.977, 7.696, 15.453], [3.407, 5.007, 6.649], [8.854, 4.558, 8.576], [1.773, 6.268, 11.993], [5.357, 8.448, 6.086], [6.842, 0.995, 12.741], [4.016, 9.436, 6.428], [2.351, 2.889, 13.988], [8.147, 7.855, 5.937], [7.968, 3.675, 6.318], [6.979, 1.038, 6.61], [7.304, 10.127, 7.431], [1.815, 2.526, 12.51], [5.243, 5.816, 10.046], [2.212, 1.217, 16.485], [4.506, 4.257, 7.564], [0.11, 7.644, 7.549], [5.345, 5.358, 8.478], [6.328, 5.447, 14.726], [3.329, 9.028, 7.876], [9.567, 7.525, 5.169], [6.842, 2.643, 6.946], [8.107, 3.457, 10.9], [6.187, 9.688, 16.702], [2.847, 8.754, 11.567], [9.298, 8.533, 12.926], [4.432, 4.571, 10.779], [10.303, 1.645, 14.795], [6.675, 6.08, 10.622], [0.946, 5.063, 11.211], [0.233, 8.445, 12.194], [1.052, 1.052, 12.644], [10.167, 3.364, 25.428], [0.979, 3.171, 15.776], [0.06, 4.859, 15.364], [10.165, 10.054, 23.902], [4.915, 8.936, 23.615], [6.647, 0.083, 21.809], [6.301, 0.502, 18.237], [4.915, 6.214, 23.416], [4.916, 3.684, 23.606], [6.663, 3.365, 25.425], [3.749, 2.33, 21.505], [8.415, 8.94, 23.609], [4.798, 3.791, 20.853], [6.665, 4.803, 23.896], [10.168, 6.17, 25.367], [10.163, 0.921, 25.379], [6.215, 6.757, 20.952], [1.414, 8.934, 23.61], [7.849, 5.398, 19.049], [2.011, 7.455, 20.686], [1.414, 7.462, 24.999], [9.225, 7.326, 20.591], [4.286, 7.188, 21.32], [8.416, 3.689, 23.613], [9.587, 9.893, 13.856], [2.579, 1.11, 19.314], [8.78, 3.436, 20.405], [3.352, 2.314, 17.913], [4.923, 0.963, 23.418], [8.415, 6.217, 23.413], [3.162, 8.61, 25.429], [6.684, 4.257, 21.792], [9.167, 0.864, 20.707], [2.698, 3.752, 16.61], [8.606, 5.374, 15.061], [1.415, 2.215, 25.004], [9.238, 9.414, 20.149], [4.914, 7.464, 25.002], [6.131, 2.063, 20.234], [5.448, 6.046, 17.3], [10.167, 4.801, 23.896], [3.166, 6.168, 25.371], [1.42, 6.212, 23.413], [10.163, 8.612, 25.426], [3.165, 10.049, 23.901], [8.675, 3.448, 18.19], [6.664, 6.171, 25.37], [6.666, 8.613, 25.428], [8.416, 0.969, 23.418], [4.766, 0.599, 21.191], [1.417, 3.682, 23.609], [4.872, -0.245, 19.384], [3.166, 3.362, 25.426], [3.166, 4.8, 23.896], [8.414, 7.467, 24.998], [4.917, 2.217, 25.0], [3.168, 0.92, 25.37], [7.783, 1.935, 21.46], [1.411, 0.962, 23.421], [0.234, 9.395, 18.967], [3.49, 9.58, 21.66], [6.665, 10.055, 23.903], [8.238, 5.44, 20.956], [-0.186, 9.232, 21.889], [7.625, 7.087, 16.237], [8.416, 2.216, 25.005], [7.607, 9.293, 18.92], [10.217, 5.241, 21.792], [6.67, 0.922, 25.378], [3.582, 5.254, 21.602], [5.097, 1.766, 17.254], [0.452, 7.275, 21.754], [9.139, 9.432, 16.551], [8.705, 2.143, 12.556], [8.224, 5.534, 11.803], [0.048, 3.154, 17.689], [5.146, 3.012, 14.408], [4.024, 10.2, 15.192], [7.985, 1.59, 18.004], [2.889, 6.225, 17.507], [2.568, 9.098, 17.135], [4.292, 7.592, 19.413], [8.053, 4.147, 16.494], [9.004, 7.09, 13.674], [1.011, 2.554, 20.884], [8.319, 4.142, 13.546], [2.526, 9.417, 19.348], [3.896, 3.865, 19.119], [6.504, 7.25, 18.797], [1.406, 9.912, 14.858]]}, "notes_on_the_results": {"known_limit": "Where our DFT code holds a lanthanide's 4f shell in the core, it uses pslibrary's PAW files with an added f projector. That projector was set by agreement with VASP, so a repeat in VASP isn't wholly independent. "}, "run_times": ["melt and quench of 2 cells with the learned potential PET-MAD, 64 runs (162 atoms): 3,016 to 5,166 s each on 4 vCPUs (AMD EPYC, Intel Xeon).", "r²SCAN relaxation in our DFT code, 126 runs (162 atoms): 286 to 3,027 s each on 16 vCPUs (AMD EPYC, Intel Xeon).", "HSE06 single point in our DFT code, 4 runs (162 atoms): 567 to 840 s each on 16 vCPUs (AMD EPYC)."]}